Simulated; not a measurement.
{"formula": "Sr2HfTcO6", "space_group": "Fm-3m", "property": "relaxed structure and formation energy", "method": {"name": "r²SCAN", "program": "dft", "known_error": "On oxides and halides in our tests, it missed measured formation enthalpies by 0.07 eV per atom and volumes by 1% on average. Its competing phases and elements may have used any of our builds. Put on one zero, their energies agreed within 0.13 meV per atom in nine of ten, but about one magnetic run in fifty ended in another state."}, "notes": ["A learned potential took the relaxation's first steps, and DFT finished it. No distortion of lower symmetry was looked for, except any that an order of spins or orbitals brings, so the crystal may be unstable against one.", "The values with spin–orbit coupling rest on a further run, with no atom moved and the spins started along c. All the others leave it out.", "The hull is built from a list of measured and predicted phases of these elements, in the same method. Most of those were relaxed by a learned potential and then loosely by DFT, which in a few left the potential's cell as it was.", "In our tests the cohesive energies of 22 transition metals missed by 0.4 eV per atom on average, and a compound carries its elements' errors in proportion.", "The density takes Tc's mass number as 98.", "The formation energy is relative to fcc Sr (ferromagnetic in r²SCAN, unlike the real metal; the moments lower that metal by about 8 meV per Sr atom), hcp Hf, hcp Tc and O₂ molecules.", "Our list of phases has no other structure of this formula, so none was compared.", "Technetium has no stable isotope, so this crystal is radioactive.", "Its gap is called direct or indirect in the zone of the magnetic cell, which is twice as large as the crystal's primitive cell and folds its bands.", "r²SCAN can choose the wrong magnetic order, or give one to a crystal that really has none."], "caution": "Some of these results are doubtful; see the notes after them.", "values": {"formation_energy_eV_per_atom": -3.02, "energy_above_hull_meV_per_atom": 20, "cohesive_energy_eV_per_atom": 6.35, "band_gap_eV": 0.98, "gap_is_direct": false, "least_direct_gap_eV": 1.41, "density_g_per_cm3": 6.89, "volume_Å3_per_atom": 13.2, "magnetic_order": "antiferromagnetic", "kind_of_order_is_decided_in_this_method": true, "net_moment_μB_per_formula_unit": 0.0, "formation_energy_with_spin_orbit_eV_per_atom": -3.019, "band_gap_with_spin_orbit_eV": 0.98, "dimensions_of_bonding": 3, "is_polar": false, "nearest_neighbours_Å": {"Tc–O": 1.99, "Hf–O": 2.05, "Sr–O": 2.86}, "neighbours": {"Sr": "12 O at 2.86 Å [SrO₁₂ cuboctahedron]", "Hf": "6 O at 2.05 Å [HfO₆ octahedron]", "Tc": "6 O at 1.99 Å [TcO₆ octahedron]", "O": "1 Tc at 1.99 Å, 1 Hf at 2.05 Å (Tc–O–Hf 180°) and 4 Sr at 2.86 Å"}, "shortest_distances_of_other_pairs_Å": {"Sr–Hf": 3.5, "Sr–Tc": 3.5}, "lowest_mixture_of_other_formulas": [{"formula": "SrHfO3", "space_group": "Pnma", "share_of_atoms": 0.5, "formation_energy_eV_per_atom": -3.652, "structure_is_from": "the Materials Project"}, {"formula": "SrTcO3", "space_group": "Imma", "share_of_atoms": 0.5, "formation_energy_eV_per_atom": -2.427, "structure_is_from": "the Materials Project"}], "energy_above_that_mixture_meV_per_atom": 20}, "structure": {"cell": {"a": 8.082}, "sites": [["Sr", "8c", 0.25, 0.25, 0.25], ["Hf", "4a", 0, 0, 0], ["Tc", "4b", 0.5, 0.5, 0.5], ["O", "24e", 0.2536, 0, 0]], "relaxed_in": "r²SCAN", "before_relaxation": {"source": "a calculated one from the Alexandria database", "space_group": "Fm-3m", "cell": {"a": 8.152}, "sites": [["Sr", "8c", 0.25, 0.25, 0.25], ["Hf", "4a", 0, 0, 0], ["Tc", "4b", 0.5, 0.5, 0.5], ["O", "24e", 0.2527, 0, 0]]}}, "notes_on_the_results": {"notes": ["Through its 12 O, Sr shares faces with 6 Sr, 4 Hf and 4 Tc, and corners with 12 Sr. Through its 6 O, Hf shares faces with 8 Sr, and corners with 6 Tc. Through its 6 O, Tc shares faces with 8 Sr, and corners with 6 Hf.", "Without a U, the gap in r²SCAN of a compound with moments on an open d shell can be several times too narrow."]}, "run_times": {"relaxation_and_ground_state": ["The learned potential PET-MAD, first guess at the structure, which DFT may not use (10 atoms): 16 s on 4 vCPUs (AMD EPYC).", "r²SCAN single point, 9 runs: from 3 s (10 atoms, 5×5×5 k-mesh, light settings) to 40 s (20 atoms, 64 k-points, spin-polarised, light settings) on 4 vCPUs, summing to 2.5 min.", "r²SCAN single point (20 atoms, 150 k-points, spin-polarised): 18 s on 16 vCPUs (Intel Xeon).", "r²SCAN relaxation (10 atoms, 5×5×5 k-mesh, spin-polarised, 5 steps): 16 s on 4 vCPUs (Intel Xeon).", "r²SCAN relaxation (20 atoms, 64 k-points, spin-polarised, 5 steps): 10 s on 16 vCPUs (Intel Xeon).", "r²SCAN single point with band energies, 4 runs (20 atoms, spin-polarised): from 12 s (150 k-points, bands at 19 k-points) to 49 s (150 k-points, bands at 80 k-points) on 16 vCPUs (Intel Xeon), summing to 89 s.", "r²SCAN+SOC single point with band energies (20 atoms, 75 k-points, bands at 12 k-points): 46 s on 16 vCPUs (Intel Xeon).", "Together these used 56 vCPU-minutes."]}}